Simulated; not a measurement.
{"formula": "PbSe2", "space_group": "Pa-3", "property": "point defect", "of": {"defect": "Cl on Se's site"}, "method": {"name": "r²SCAN+rVV10 supercell at one k-point, searched from several starting structures in PBEsol, corrected for its size, and set against HSE06's band edges", "program": "VASP 6.6.1, with our DFT code for the band edges and the permittivity, and pydefect 0.10.1 for the correction"}, "notes": ["Charges from +3 to −1 were calculated, in a supercell of 48 atoms whose images lie 12.4 Å apart. There, at one mean-value k-point, away from Γ, VASP relaxed twelve defect structures with PBEsol, and then, with r²SCAN+rVV10, the best at each charge that the defect held. A relaxation stops, often at its first step in the second functional, once it is predicted to gain under 4 meV more in the first or 8 meV in the second, and that gain is counted. One that runs out of steps may have up to 50 meV left. The size correction (after Kumagai and Oba) uses a static permittivity of 24.", "Only the nearest neighbours are listed, so longer bonds may be left out.", "The remaining notes are on the crystal's structure and ground state.", "The ground state's two gaps alone don't show whether spin–orbit coupling has inverted the bands.", "Without spin–orbit coupling, the gap in r²SCAN+rVV10 of a compound of Pb, Bi or Po can be far wider than the real one, as it is in PbTe and Bi₂Te₃.", "With spin–orbit coupling a gap in r²SCAN+rVV10 is usually too narrow, unless the bands are inverted, so it needn't be nearer the real one than the gap without."], "caution": "Some of these results are doubtful; see the notes after them.", "structure": {"cell": {"a": 7.179}, "sites": [["Pb", "4a", 0, 0, 0], ["Se", "8c", 0.4048, 0.4048, 0.4048]], "relaxed_in": "r²SCAN+rVV10", "starting_structure": "a calculated one from the Open Quantum Materials Database"}, "values": {"host_band_gap_eV": 0.92, "stable_charges": null, "transition_levels": [{"charges": "0/-1", "above_valence_band_eV": null, "below_conduction_band_eV": null}], "formation_energy_with_fermi_level_at_valence_band_top_eV": {"0": null, "-1": 0.07}, "formation_energy_with_fermi_level_in_mid_gap_eV": null, "growth_for_these_energies": {"favours_the_defect": "most", "chemical_potentials_from_elements_at_0_K_eV": {"Cl": -1.53, "Se": 0.0}, "in_equilibrium_with": ["the phases into which the crystal would decompose, in its place", "elemental Se", "solid PbSe from the Materials Project", "solid PbCl₂ from the Materials Project"]}}, "ground_state": {"method": "r²SCAN+rVV10", "program": "our DFT code", "energy_above_hull_meV_per_atom": 67, "magnetic_order": "none"}, "repeats": [{"of": "the study of a defect", "report": ["Where the record gives no value, any figure that this repeat has for it isn't a value either.", "With r²SCAN+rVV10, our DFT code recomputed the charge states that are stable or nearly so, on VASP's structures, with its own PAW files and elemental energies. The conditions of growth, the permittivity and HSE06's shift of the band edges weren't recomputed. Our DFT code's orbitals weren't examined, so VASP's runs decide which states count, and which of them move with a band edge. VASP's values are in brackets. Counting from the valence-band top, it has (0/−1) shallow, under 0.01 eV from the valence-band top by a hydrogen-like model (shallow, under 0.01 eV from the valence-band top by a hydrogen-like model). The defect's formation energy in mid-gap is −0.41 eV (−0.39 eV). A shallow level comes from our DFT code's own mass, but the search for a deeper state wasn't repeated.", "VASP finds no donor level, and the states that our DFT code repeated give none. A shallow level is a hydrogen-like estimate from our DFT code's own mass, and the search for a deeper state wasn't repeated.", "The repeat doesn't remove any doubt that the notes give."], "run_times": {"this_calculation": ["Our DFT code, r²SCAN+rVV10 single point, 2 runs (48 atoms, 1 k-point): 35 s and 36 s (charged cell) on 4 vCPUs (AMD EPYC).", "pydefect, finite-size charge corrections: 3 s on 4 vCPUs (AMD EPYC).", "Our DFT code, r²SCAN+rVV10 single point with band energies, 2 runs (12 atoms, 54 k-points): 12 s (bands at 4 k-points) and 20 s (bands at 26 k-points) on 4 vCPUs (AMD EPYC).", "Together these used 7.1 vCPU-minutes."]}}], "notes_on_the_results": {"notes": ["Aligned by the mean electrostatic potential, HSE06's valence-band top lies 0.11 eV below r²SCAN+rVV10's, and its conduction-band bottom 0.26 eV above r²SCAN+rVV10's, whose gap is 0.54 eV with the supercell's settings. These values leave out spin–orbit coupling, which narrows the ground state's gap by 0.44 eV. Unless it is said below, a deep level stays put while those edges move, so its depth changes by that edge's shift.", "At a charge of −1, it has 3 Pb at 2.87 Å, where Se had 1 Se at 2.37 Å and 2 Pb at 3.06 Å (of which 1 Se is now 3.57 Å away), and lies 1.0 Å off the site.", "These energies put the crystal 67 meV per atom above its competing phases of other formulas, so it is taken as level with them, which narrows the chemical potentials' range or fixes them.", "By a count of its electrons it could be a donor, but no run at a positive charge gave a state that is counted. r²SCAN's valence band lies above HSE06's, and may cover a donor level. So any level near that band may be wrong, and a positive charge may be stable. The hole at a charge of 0 may then be deep, so that charge's energy and levels aren't settled. That charge may be the lowest in mid-gap, so the energy there isn't settled.", "These numbers aren't settled, and are only for information. The charges that came out stable are 0 and −1. With the Fermi level at the valence-band top, the formation energy came out at 0.06 eV at a charge of 0. Counted from the valence-band top, the runs put the level (0/−1) at 0.01 eV. In mid-gap the formation energy came out at −0.39 eV.", "Cl₂ is taken as no richer than at 1000 K and 1 bar, and all else is at 0 K. With the Fermi level less than 0.85 eV below the conduction-band bottom its energy is below zero, so it would form until it had pushed the Fermi level back. No growth is in equilibrium with so unstable a crystal. Its own atoms' chemical potentials are on average 0.07 eV higher than those that are used, and one element's may be many times that, which would shift the formation energies, but not the levels.", "The remaining notes are on the crystal's structure and ground state.", "Another structure of this formula, one from the Materials Project in space group I4/mcm, lies 37 meV per atom below the crystal."], "on_the_method": {"known_error": "Twenty donors' levels were 0.15 eV from measured ones on average, but the seven deeper than 0.1 eV were 0.4 off and the worst 1.4; formation energies were 0.5 eV off for Schottky and Frenkel pairs, nearly all in halides, and a like calculation of neutral oxygen vacancies was 0.8 eV off."}}, "run_times": {"this_property": ["Our DFT code, r²SCAN single point, 2 runs (12 atoms): 8 s (32 k-points) and 10 s (108 k-points) on 4 vCPUs (AMD EPYC).", "Our DFT code, r²SCAN single point with band energies, 3 runs (12 atoms, 54 k-points): from 10 s (bands at 7 k-points) to 17 s (bands at 36 k-points) on 4 vCPUs (AMD EPYC), summing to 40 s.", "Our DFT code, HSE06 single point with band energies (12 atoms, 54 k-points, bands at 2 k-points): 82 s on 16 vCPUs (AMD EPYC).", "Our DFT code, r²SCAN single point with band energies (12 atoms, 54 k-points, bands at 4 k-points): 8 s on 4 vCPUs (AMD EPYC).", "Our DFT code, r²SCAN DFPT Γ-point phonons, permittivity and Born charges with their ground state (12 atoms, 54 k-points, 6×6×6 k-mesh for the density and further k-points of its own for the field's response): 64 s on 16 vCPUs (AMD EPYC).", "pydefect, finite-size charge corrections, 11 runs: 2 to 3 s each on 4 vCPUs, summing to 28 s.", "Its runs, timed or not, include those on the perfect crystal, and any on an element, but not those behind its hull of competing phases."]}}